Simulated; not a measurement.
{"formula": "SrFeP", "space_group": "P4/nmm", "property": "plasma frequency and Fermi velocity", "method": {"name": "r²SCAN+rVV10", "program": "The DFT code and BoltzTraP2 26.3.1", "known_error": "In our tests on 28 metals, its plasma frequencies missed the measured ones by 13% in the median and were mostly too high, most of all in the magnets Fe and FeSn, at 1.7 and 2.6 times the measured."}, "notes": ["BoltzTraP2 interpolated the bands from 891 irreducible k-points. The sums over the Fermi surface are at 300 K, without spin–orbit coupling, averaged over magnetic domains. The plasma frequency is Drude's, unscreened. All electrons are taken to have one mean free path λ, which isn't calculated. Correlations that make electrons heavier are left out.", "These are the figures of the magnetic order that is given, and can change much with that order.", "The remaining notes are on the crystal's structure and ground state.", "r²SCAN puts the magnetic metals Cr, Fe and Co too low in energy beside many of their compounds, so one that has been made can seem unstable, most of all where that element is among its competing phases.", "In square sheets of Fe in tetrahedra, r²SCAN gives moments that are too large, and often a gap. Real crystals with such sheets are mostly metals, with smaller moments or, as in FeSe and LiFeAs, no magnetic order.", "r²SCAN+rVV10 can give a metal moments that are too large, or that the real one lacks, and can choose the wrong order."], "caution": "The crystal's structure or ground state is in some doubt; see the notes after the results.", "values": {"plasma_frequency_eV": 1.95, "rms_fermi_velocity_1e5_m_per_s": 2.65, "resistivity_times_mean_free_path_1e-16_ohm_m2": 37.2, "lowest_plasma_frequency_eV": 1.8, "highest_plasma_frequency_eV": 2.02, "resistivity_times_mean_free_path_along_best_axis_1e-16_ohm_m2": 35.5, "resistivity_times_mean_free_path_along_worst_axis_1e-16_ohm_m2": 41.2}, "structure": {"origin_choice": 2, "cell": {"a": 3.847, "c": 9.162}, "sites": [["Sr", "2c", 0.25, 0.25, 0.2996], ["Fe", "2a", 0.75, 0.25, 0], ["P", "2c", 0.25, 0.25, 0.8617]], "relaxed_in": "r²SCAN+rVV10", "starting_structure": "a calculated one from the Alexandria database"}, "ground_state": {"method": "r²SCAN+rVV10", "program": "dft", "energy_above_hull_meV_per_atom": 136, "magnetic_order": "antiferromagnetic"}, "notes_on_the_results": {"notes": ["The plasma frequency is 2.02 eV in the ab plane and 1.80 along c, with a root mean square of 1.95. On their own k-mesh, these sums have 0.47 states per eV and atom at the Fermi level.", "The resistivity times λ is 35.5 × 10⁻¹⁶ Ω m² in the ab plane and 41.2 along c, with a harmonic mean of 37.2.", "The remaining notes are on the crystal's structure and ground state.", "In its magnetic order, a distortion strains the crystal by up to 1.2%, which is averaged out in the structure that is given."]}, "run_times": {"this_property": ["r²SCAN+rVV10 single point with band energies, 8 runs (12 atoms, 336 k-points, spin-polarised): from 26 s (bands at 147 k-points) to 51 s (bands at 320 k-points) on 16 vCPUs (AMD EPYC), summing to 4.8 min.", "BoltzTraP2, band interpolation and Boltzmann transport, 4 runs (12 atoms): from 2 s (10 bands, 60 irreducible k-points) to 7 s (12 bands, 891 irreducible k-points) on 4 vCPUs (AMD EPYC), summing to 15 s.", "Together these used 78 vCPU-minutes."]}}